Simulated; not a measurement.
{"formula": "SrCaMgSbAs", "space_group": "Cmc2_1", "property": "point defect", "of": {"defect": "As vacancy"}, "method": {"name": "DD-RSH-CAM supercell at one k-point, with the atoms held where r²SCAN+rVV10 left them after a search in PBEsol, and corrected for its size", "program": "Our DFT code for the hybrid's energies, with VASP 6.6.1 for the search and the defect's orbitals, our DFT code for the band gap and the permittivities, and pydefect 0.10.1 for the correction", "known_error": "Seven anion vacancies' levels were 0.2 eV from measured ones on average. Those checks against measurement, and any on this hybrid's levels in the notes, took its energies from VASP, and weren't repeated with our DFT code's, which are used here."}, "notes": ["Charges from +3 to −3 were calculated, in a supercell of 50 atoms whose images lie 11.7 Å apart. There, at one mean-value k-point, away from Γ, VASP relaxed 19 defect structures with PBEsol, and then, with r²SCAN+rVV10, the best at each charge that the defect held. A relaxation stops, often at its first step in the second functional, once it is predicted to gain under 4 meV more in the first or 8 meV in the second, and that gain is counted. One that runs out of steps may have up to 50 meV left. The size correction (after Kumagai and Oba) uses a static permittivity of 13.5 to 15.1 by axis.", "The remaining notes are on the crystal's structure and ground state.", "The gap in r²SCAN+rVV10 is typically 20 to 30% too narrow, by our tests.", "With spin–orbit coupling a gap in r²SCAN+rVV10 is usually too narrow, so it needn't be nearer the real one than the gap without."], "caution": "Some of these results are doubtful; see the notes after them.", "structure": {"cell": {"a": 4.494, "b": 17.094, "c": 7.605}, "sites": [["Sr", "4a", 0, 0.2106, 0], ["Ca", "4a", 0, 0.0344, 0.3557], ["Mg", "4a", 0, 0.4036, 0.1879], ["Sb", "4a", 0, 0.4348, 0.5639], ["As", "4a", 0, 0.1676, 0.5975]], "relaxed_in": "r²SCAN+rVV10", "starting_structure": "a calculated one from the Open Quantum Materials Database"}, "values": {"host_band_gap_eV": 1.7, "stable_charges": [2, 1, 0], "transition_levels": [{"charges": "+2/+1", "above_valence_band_eV": 0.24, "below_conduction_band_eV": 1.46}, {"charges": "+1/0", "above_valence_band_eV": 1.36, "below_conduction_band_eV": 0.34}]}, "ground_state": {"method": "r²SCAN+rVV10", "program": "our DFT code", "energy_above_hull_meV_per_atom": 0, "magnetic_order": "none"}, "notes_on_the_results": {"notes": ["VASP then ran DD-RSH-CAM on five of the defect's structures and on the perfect cell, with the atoms held. Those are the states that were stable in r²SCAN or might become so, and the hybrid hasn't tested any other charge. The valence-band top is the perfect cell's highest level, moved by r²SCAN's step from its k-point to the true top, and the gap of 1.7 eV is DD-RSH-CAM's by our DFT code. These values leave out spin–orbit coupling, which narrows the ground state's gap by 0.14 eV. DD-RSH-CAM's share of exact exchange falls from 100% at short range to 12% at long range, which is the inverse of the crystal's electronic permittivity, and is half way between at 0.4 Å. Our DFT code then ran each of VASP's DD-RSH-CAM supercells again, with its own PAW files, starting from VASP's spins, and sought no other spin. The hybrid's energies and forces, the potentials for its size corrections and the perfect cell's levels are all our DFT code's. VASP's runs give only the shapes and heights of the defect's orbitals, which decide whether a state counts, and the atoms' shares of the spin.", "As the Fermi level rises through the gap, the defect's charge goes from +2 to +1, then 0. (+2/+1) lies 0.24 eV above the valence-band top and 1.46 eV below the conduction-band bottom. (+1/0) lies 1.36 eV above the valence-band top and 0.34 eV below the conduction-band bottom. No negative state was found to be stable in the gap (though the crossing (0/−1) lies only 0.07 eV inside the conduction band).", "Counting from the valence-band top, the study from r²SCAN+rVV10's energies, in HSE06's gap of 1.6 eV, has (+2/+1) at 0.19 eV; (+1/0) at 1.21 eV. That puts (+2/+1) 1.37 eV and (+1/0) 0.35 eV below HSE06's conduction-band bottom.", "At a charge of +2, with one unpaired electron, its 2 nearest Mg (at first 2.65 Å away) move about 0.15 Å outwards, its nearest Ca (at first 2.93 Å away) moves about 0.2 Å outwards, and its 3 nearest Sr (at first 3.15 Å away) move by 0.2 to 0.5 Å outwards. At a charge of +1, its 2 nearest Mg (at first 2.65 Å away) move about 0.05 Å inwards, its nearest Ca (at first 2.93 Å away) moves about 0.15 Å outwards, and its 3 nearest Sr (at first 3.15 Å away) move about 0.15 Å outwards. At a charge of 0, with one unpaired electron and 50% of the atoms' spin on two Mg and two Sr, its 2 nearest Mg (at first 2.65 Å away) move about 0.1 Å inwards, its nearest Ca (at first 2.93 Å away) moves about 0.05 Å inwards, and its 3 nearest Sr (at first 3.15 Å away) move by under 0.05 Å on average.", "That near the valence-band top, and at so high a charge, (+2/+1) may not lie in the gap at all, given the error of the correction for the cell's size."]}, "run_times": {"this_property": ["Our DFT code, r²SCAN DFPT permittivity and Born charges with their ground state (10 atoms, 80 k-points, further k-points of its own for the field's response): 65 s on 16 vCPUs (AMD EPYC).", "Our DFT code, RPA@r²SCAN dielectric matrix at one q-point with its ground state (10 atoms, 3 k-points, 1,218 empty bands, 150 eV screening cutoff): 81 s on 16 vCPUs (AMD EPYC).", "Our DFT code, DD-RSH-CAM single point (10 atoms, 48 k-points): 73 s on 16 vCPUs (Intel Xeon).", "Our DFT code, DD-RSH-CAM's screened stand-in single point with band energies (10 atoms, 48 k-points, bands at 1 k-point): 99 s on 16 vCPUs (Intel Xeon).", "Our DFT code, r²SCAN single point, 2 runs (10 atoms): 16 s (45 k-points) and 40 s (160 k-points) on 4 vCPUs (Intel Xeon).", "Our DFT code, r²SCAN single point with band energies, 2 runs (10 atoms, 45 k-points): 20 s (bands at 8 k-points) and 54 s (bands at 62 k-points) on 4 vCPUs (Intel Xeon).", "Our DFT code, HSE06 single point with band energies (10 atoms, 48 k-points, bands at 1 k-point): 2.4 min on 16 vCPUs (Intel Xeon).", "Our DFT code, r²SCAN single point with band energies (10 atoms, 80 k-points, bands at 4 k-points): 21 s on 4 vCPUs (Intel Xeon).", "Our DFT code, r²SCAN DFPT Γ-point phonons, permittivity and Born charges with their ground state (10 atoms, 80 k-points, further k-points of its own for the field's response): 56 s on 16 vCPUs (AMD EPYC).", "pydefect, finite-size charge corrections, 33 runs: 2 to 3 s each on 4 vCPUs, summing to 71 s.", "Our DFT code, DD-RSH-CAM single point of a supercell, 6 runs (1 k-point): from 2.4 min (50 atoms) to 16 min (49 atoms, spin-polarised) on 4 vCPUs (Intel Xeon), summing to 44 min.", "Its runs, timed or not, include those on the perfect crystal, and the semilocal search for the defect's structures."]}}